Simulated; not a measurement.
{"formula": "AuAlSe2", "space_group": "P4_2/m", "property": "surface energy and band edges", "of": {"face": "(2 1 1)", "termination": "Al, with Se at 0.14 Å beneath it as cut"}, "method": {"name": "r²SCAN+rVV10 on a slab, with HSE06 for the band edges that are marked so", "program": "dft", "known_error": "In our tests on ten faces, ionisation energies were on average 0.4 eV off in HSE06 and 0.8 in r²SCAN, and up to 1.1 and 1.7 too low (MgO), and seven faces' affinities 0.3 and 0.4 eV off on average, and up to 0.9 and 1.2; the surface energy is untested."}, "notes": ["The band edges are the crystal's own, and leave out the face's states in the gap.", "The cut breaks 2.2 Al–Se (2.43 Å) and 2.2 Au–Se (2.43 Å) bonds per nm², for the two new faces together.", "The slab is bare and stoichiometric. A learned potential (PET-OMat) chose its cut and starting positions, from which r²SCAN+rVV10 relaxed it, with its middle held. A reconstruction may have been missed.", "The remaining notes are on the crystal's structure and ground state.", "The gap in r²SCAN+rVV10 is typically 20 to 30% too narrow, by our tests.", "With spin–orbit coupling a gap in r²SCAN+rVV10 is usually too narrow, so it needn't be nearer the real one than the gap without."], "caution": "Some of these results are doubtful; see the notes after them.", "structure": {"cell": {"a": 5.921, "c": 6.271}, "sites": [["Au", "2c", 0, 0.5, 0], ["Al", "2e", 0, 0, 0.25], ["Se", "4j", 0.2571, 0.18, 0]], "relaxed_in": "r²SCAN+rVV10", "starting_structure": "a calculated one from the Open Quantum Materials Database", "slab": {"atoms": 64, "thickness_A": 19.5, "surface_cell": {"a": 8.62, "b": 10.46, "gamma": 92.7}}}, "values": {"surface_energy_J_per_m2": 0.36, "ionisation_energy_eV": 6.29, "electron_affinity_eV": 3.43, "ionisation_energy_hse06_eV": 6.62, "electron_affinity_hse06_eV": 3.22, "gap_at_face_eV": 2.62, "empty_surface_states_below_conduction_bottom_eV": 0.23, "tensile_surface_stress_averaged_over_directions_N_per_m": 0.4, "outer_atoms_move_out_from_slab_middle_A": {"Al": -0.75}}, "ground_state": {"method": "r²SCAN+rVV10", "program": "dft", "energy_above_hull_meV_per_atom": 66, "magnetic_order": "none"}, "notes_on_the_results": {"notes": ["Relaxing forms new Au–Se bonds of 2.43 Å in place of severed ones.", "It moves Au atoms by up to 1.7 Å, so the values are of a face that has rearranged, and may no longer end as it was cut.", "The values leave out spin–orbit coupling, which takes the crystal's gap from 2.85 to 2.74 eV, and can move both band edges.", "The remaining notes are on the crystal's structure and ground state.", "Another structure of this formula, one built by analogy with a form of AuAlTe₂, in space group Ibam, lies 65 meV per atom below the crystal."]}, "run_times": {"this_property": ["The learned potential PET-OMat, first guess at the structure, which DFT may not use (8 atoms): 12 s on 4 vCPUs (Intel Xeon).", "The learned potential PET-OMat, screening and relaxations of candidate slabs, 3 runs (at most 128 atoms): from 39 s (1 face) to 6.5 min (13 faces) on 16 vCPUs, summing to 8.1 min.", "r²SCAN+rVV10 relaxation in a fixed cell, 6 runs (cell with vacuum): from 20 s (24 atoms, 6 k-points, 6 steps) to 96 s (64 atoms, 4 k-points, 6 steps) on 16 vCPUs (Intel Xeon), summing to 5.3 min.", "r²SCAN+rVV10 single point, 9 runs (cell with vacuum): from 14 s (24 atoms, 6 k-points) to 63 s (64 atoms, 6 k-points) on 16 vCPUs (Intel Xeon), summing to 4.8 min.", "r²SCAN+rVV10 single point, 3 runs: from 11 s (8 atoms, 72 k-points) to 29 s (16 atoms, 45 k-points) on 4 vCPUs (Intel Xeon), summing to 59 s.", "r²SCAN+rVV10 single point with band energies, 3 runs (cell with vacuum): from 56 s (64 atoms, 9 k-points, bands at 13 k-points) to 2.1 min (40 atoms, 12 k-points, bands at 29 k-points) on 16 vCPUs (Intel Xeon), summing to 4.9 min.", "r²SCAN+rVV10 single point with band energies, 2 runs (8 atoms, bands at 1 k-point): 7 s (32 k-points) and 8 s (54 k-points) on 4 vCPUs (Intel Xeon).", "HSE06 single point with band energies (8 atoms, 54 k-points, bands at 4 k-points): 20 s on 16 vCPUs (Intel Xeon).", "HSE06 single point, 3 runs (cell with vacuum): from 62 s (24 atoms, 6 k-points) to 2.6 min (40 atoms, 4 k-points) on 16 vCPUs (Intel Xeon), summing to 5.8 min.", "Together these used 7.9 vCPU-hours.", "These runs were for 3 cuts of its faces together."]}}